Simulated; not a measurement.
{"material": "amorphous SiO₂/largely crystalline HfO₂ with an oxide layer of 50% Al and 50% Y", "family": "dipole layers between amorphous silica and largely crystalline hafnia", "design": {"dopant": "Y", "codopant": "Al", "share": 50}, "added_cations_1e14_per_cm2": {"Al": 3.63, "Y": 3.63}, "method": "Learned potentials made this structure. NEP89 quenched the two films, and PET-MAD relaxed them, and then, with every mass set to 25 u, melted the middle of the stack at 5000 K, held it at 3200 K for 4.5 ps, cooled it to 1400 K in 9 ps and then to 100 K, and relaxed it. r²SCAN at 500 eV (PAW, Γ point, dipole correction) then relaxed it for up to 12 steps, towards 0.12 eV/Å. Atoms tagged 0 stayed where the potentials put them, and those tagged 2 moved as one body. The undoped stacks' and crystalline oxides' values were calculated beforehand in the DFT code, with the same PAW files. A threshold shift is the vacuum step of a blank, which is the same stack with a layer of HfO₂, less this stack's.", "check_against_measurements": "This method missed its check: for six elements, differences between mean shifts were 0.32 V off, where 0.25 was allowed and predicting no change gives 0.44. That supports a large change's direction, and not its size. The other quantities are unchecked. Measured with Al alone, in other stacks: +40 mV for each 10¹⁴/cm² (Suarez-Segovia et al., IEEE Electron Device Letters), and +0.12 V for 0.56 nm of its oxide (Zheng et al., IEEE Transactions on Electron Devices, 2022). Measured with Y alone, in other stacks: −0.14 V for 0.1 nm of its oxide, and −0.22 V for 0.7 nm (Zheng et al., IEEE Transactions on Electron Devices, 2022).", "limits": "There is no silicon channel, gate metal or fixed charge, and the layer was put at the interface by hand. The potentials have no explicit long-range electrostatics. PET-MAD's energies favour large dipoles more than r²SCAN's do, so it probably exaggerates differences between layers. The slab's free faces can set its gap. The melt's height is fixed by an assumed volume for each oxide, which the added thickness mostly repeats.", "note": "This is one small glass. Its step scatters from glass to glass by 0.6 to 1.2 V, depending on the layer, so only the mean of many is a prediction. A state's shares are as the DFT code divides it among the atoms, and another division would give other shares.", "zero_of_the_shifts": "The blank only adds HfO₂ to HfO₂, which should shift nothing, yet its vacuum step lies 0.26 ± 0.05 V from that of the stack with no layer, for an unknown cause. So the zero of these shifts is unsure by about that much, and those from the blank were mostly more negative than the measured ones. This layer's mean shift is negative from the blank and positive from the stack with no layer, so the calculation doesn't show which way it moves a threshold.", "threshold_shift_of_all_cells_V": {"mean": -0.181, "standard_error": 0.07, "cells": 128, "mean_from_the_stack_with_no_layer": 0.084}, "r2SCAN": {"vacuum_step_hafnia_less_silica_eV": -1.066, "slab_gap_eV": 4.179, "highest_filled_state_shares": {"O": 0.94, "Si": 0.01, "Hf": 0.05, "Y": 0.0, "Al": 0.0}, "lowest_empty_state_shares": {"O": 0.45, "Si": 0.0, "Hf": 0.37, "Y": 0.17, "Al": 0.0}, "threshold_shift_V": -0.303, "largest_force_left_eV_per_angstrom": 1.361, "dopants": {"Al": {"effective_coordination_number": 3.94, "oxygen_bond_angstrom": 1.752, "share_of_its_oxygens_on_Si": 0.54, "share_of_its_oxygens_on_Hf": 0.38}, "Y": {"effective_coordination_number": 5.32, "oxygen_bond_angstrom": 2.268, "share_of_its_oxygens_on_Si": 0.46, "share_of_its_oxygens_on_Hf": 0.67}}, "Si_O_Si_bridges": 40, "oxygens_on_one_Si": 16, "O_O_bonds": 0}, "structure_from_the_learned_potentials": {"cell_angstrom": [10.5, 10.5, 29.0], "elements": "O O Si O O O O Si Si O O Si O O O Si O O Si Si Si O O Si O O O Si O O Si Si O O O O O Si Si O O O Si Si O O Si O O Si O O O O O O O O O Si O Si Si O O O O Si Si O O Si Hf O O O Hf Hf O O O Hf O Hf O Hf Hf O O Hf Hf O O O O Hf O O O O Hf Hf O Hf Hf O O O O O O O O O Hf Hf Hf Hf O O O O O Hf O O Hf O O O O Hf O O O Hf Hf O O O Hf O O O Y Al O Al O O O Al Al O Y O O Y O O O Y O O", "tags": "10001011101011000110110111110011001110110101000100010101111001010000100011221212111121222222212221121212211211221112122212211111111212221122122111111111111111111111", "positions_angstrom": [[4.621, 3.867, 9.794], [0.514, 7.755, 8.135], [7.578, 5.099, 6.174], [5.448, 2.96, 7.528], [10.475, 10.318, 10.971], [6.96, 9.418, 5.956], [8.55, 5.634, 12.002], [5.734, 3.371, 10.929], [2.692, 0.533, 9.588], [1.35, 4.02, 5.589], [9.984, 6.925, 13.698], [0.034, 3.964, 6.574], [1.384, 1.462, 9.665], [3.915, 8.326, 11.792], [3.249, 5.728, 5.82], [6.077, 6.374, 8.427], [7.47, 6.648, 5.6], [9.5, 5.974, 9.717], [10.343, 1.2, 10.07], [3.808, 7.034, 6.584], [6.14, 0.102, 14.288], [5.95, 1.791, 10.557], [5.039, 7.69, 5.755], [3.687, 0.852, 15.726], [3.156, 5.991, 12.252], [7.9, 0.18, 10.761], [9.837, 2.461, 10.896], [5.642, 6.332, 14.982], [6.71, 7.757, 7.86], [0.316, 5.029, 7.765], [6.547, 0.447, 9.916], [3.455, 7.412, 13.025], [4.504, 6.445, 7.958], [2.979, 3.756, 7.66], [9.3, 10.312, 13.09], [3.184, 0.155, 11.143], [7.237, 3.991, 10.575], [4.164, 3.02, 8.485], [7.995, 5.446, 10.46], [8.752, 8.302, 11.421], [4.05, 3.232, 5.337], [1.892, 5.861, 9.626], [5.555, 2.891, 5.921], [8.996, 9.843, 11.577], [9.461, 0.794, 8.768], [3.743, 1.508, 8.893], [9.966, 0.881, 7.238], [5.514, 9.753, 10.317], [0.534, 10.145, 6.926], [2.902, 4.169, 6.069], [2.411, 9.718, 8.665], [6.677, 6.331, 9.954], [6.595, 4.036, 5.409], [5.058, 3.596, 12.37], [0.008, 2.388, 6.961], [6.34, 2.291, 17.1], [4.63, 7.22, 14.078], [0.867, 7.044, 11.519], [1.446, 4.323, 11.81], [0.559, 6.25, 8.776], [9.084, 4.483, 6.008], [4.539, 9.776, 11.578], [1.488, 8.949, 7.579], [7.127, 6.485, 14.418], [8.576, 0.774, 6.428], [6.12, 1.372, 5.746], [6.996, 5.216, 7.709], [7.029, 0.372, 6.682], [1.83, 5.797, 11.266], [2.605, 8.134, 6.693], [6.599, 0.377, 8.307], [6.583, 7.89, 6.236], [9.006, 7.305, 19.524], [5.02, 2.016, 19.707], [6.358, 5.551, 23.655], [1.438, 0.303, 21.849], [3.812, 3.814, 19.528], [2.55, 9.05, 22.131], [0.069, 6.017, 19.189], [9.215, 3.802, 21.651], [7.803, 4.073, 15.488], [8.782, 5.352, 14.362], [10.054, 5.797, 15.93], [1.244, 4.955, 16.778], [3.915, 2.053, 23.62], [1.536, 2.152, 17.744], [10.463, 0.3, 23.236], [3.968, 0.304, 21.655], [9.164, 2.053, 23.611], [2.552, 2.053, 22.14], [7.799, 5.551, 22.127], [9.162, 5.556, 23.607], [6.359, 9.046, 23.656], [5.422, 4.609, 18.74], [1.106, 2.051, 23.663], [5.214, 0.298, 23.24], [3.966, 3.8, 21.656], [0.015, 8.682, 19.25], [2.529, 2.047, 19.78], [6.685, 3.799, 21.848], [5.691, 6.483, 18.448], [5.213, 7.298, 23.234], [7.907, 5.585, 19.985], [5.213, 3.799, 23.241], [7.801, 2.05, 22.133], [0.379, 0.891, 18.595], [5.577, 6.969, 16.484], [1.436, 3.801, 21.85], [5.06, 4.801, 14.975], [5.454, 10.179, 18.607], [9.213, 7.3, 21.644], [6.686, 0.3, 21.846], [1.639, 6.999, 17.168], [2.637, 9.186, 19.948], [6.184, 3.057, 15.333], [10.461, 3.801, 23.239], [9.449, 10.424, 19.485], [2.549, 5.553, 22.134], [1.105, 5.554, 23.657], [9.217, 0.305, 21.648], [8.041, 9.048, 20.13], [3.964, 7.298, 21.65], [6.358, 2.047, 23.66], [6.655, 1.389, 18.74], [0.099, 3.57, 17.851], [2.053, 5.503, 14.967], [3.745, 0.316, 19.459], [2.654, 5.501, 20.034], [1.398, 3.006, 15.778], [7.484, 7.479, 18.148], [8.195, 2.011, 19.895], [10.46, 7.3, 23.231], [4.005, 7.324, 18.695], [1.432, 7.301, 21.839], [3.916, 9.049, 23.606], [7.799, 9.05, 22.126], [0.831, 7.34, 15.133], [5.331, 10.169, 12.948], [6.683, 7.3, 21.838], [1.107, 9.048, 23.656], [1.978, 7.301, 19.16], [9.165, 9.052, 23.601], [3.914, 5.554, 23.611], [3.23, 0.88, 17.335], [9.36, 4.057, 19.488], [0.209, 3.165, 12.199], [7.389, 9.708, 14.939], [9.701, 6.987, 11.954], [2.564, 0.186, 14.838], [10.491, 9.143, 15.138], [8.079, 0.028, 17.958], [9.121, 10.234, 14.836], [0.144, 2.456, 14.687], [5.097, 10.426, 15.59], [6.638, 9.141, 17.026], [9.724, 1.227, 15.394], [2.168, 8.105, 13.733], [1.22, 10.232, 13.304], [4.114, 2.32, 15.149], [1.095, 1.964, 13.191], [2.732, 3.91, 17.83], [3.266, 3.979, 13.763], [9.862, 3.718, 13.662], [6.708, 1.575, 14.124]]}, "structure_after_r2SCAN": {"cell_angstrom": [10.5, 10.5, 29.0], "elements": "O O Si O O O O Si Si O O Si O O O Si O O Si Si Si O O Si O O O Si O O Si Si O O O O O Si Si O O O Si Si O O Si O O Si O O O O O O O O O Si O Si Si O O O O Si Si O O Si Hf O O O Hf Hf O O O Hf O Hf O Hf Hf O O Hf Hf O O O O Hf O O O O Hf Hf O Hf Hf O O O O O O O O O Hf Hf Hf Hf O O O O O Hf O O Hf O O O O Hf O O O Hf Hf O O O Hf O O O Y Al O Al O O O Al Al O Y O O Y O O O Y O O", "tags": "10001011101011000110110111110011001110110101000100010101111001010000100011221212111121222222212221121212211211221112122212211111111212221122122111111111111111111111", "positions_angstrom": [[4.636, 3.87, 9.818], [0.514, 7.755, 8.135], [7.578, 5.099, 6.174], [5.448, 2.96, 7.528], [10.346, 10.48, 11.08], [6.96, 9.418, 5.956], [8.502, 5.712, 11.891], [5.86, 3.386, 10.872], [2.654, 0.56, 9.566], [1.35, 4.02, 5.589], [9.785, 7.137, 13.549], [0.034, 3.964, 6.574], [1.34, 1.476, 9.638], [3.678, 8.313, 11.643], [3.249, 5.728, 5.82], [6.077, 6.374, 8.427], [7.47, 6.648, 5.6], [9.479, 6.001, 9.636], [10.297, 1.278, 10.058], [3.808, 7.034, 6.584], [5.916, 0.058, 14.255], [5.875, 1.808, 10.486], [5.039, 7.69, 5.755], [3.41, 1.0, 15.542], [2.941, 6.042, 12.349], [7.798, 0.3, 10.773], [9.751, 2.612, 10.717], [5.349, 6.44, 14.707], [6.71, 7.757, 7.86], [0.316, 5.029, 7.765], [6.456, 0.446, 9.9], [3.178, 7.552, 12.972], [4.504, 6.445, 7.958], [2.979, 3.756, 7.66], [9.016, 10.298, 13.129], [3.108, 0.218, 11.116], [7.331, 3.972, 10.372], [4.164, 3.02, 8.485], [8.006, 5.461, 10.347], [8.684, 8.409, 11.233], [4.05, 3.232, 5.337], [1.872, 5.81, 9.642], [5.555, 2.891, 5.921], [8.843, 9.922, 11.577], [9.461, 0.794, 8.768], [3.743, 1.508, 8.893], [9.966, 0.881, 7.238], [5.424, 9.756, 10.305], [0.534, 10.145, 6.926], [2.902, 4.169, 6.069], [2.411, 9.718, 8.665], [6.652, 6.332, 9.947], [6.595, 4.036, 5.409], [5.538, 3.624, 12.43], [0.008, 2.388, 6.961], [5.822, 2.606, 16.489], [4.305, 7.51, 14.09], [0.768, 7.14, 11.37], [1.197, 4.44, 11.89], [0.559, 6.25, 8.776], [9.084, 4.483, 6.008], [4.388, 9.748, 11.527], [1.488, 8.949, 7.579], [6.746, 6.592, 13.937], [8.576, 0.774, 6.428], [6.12, 1.372, 5.746], [6.996, 5.216, 7.709], [7.029, 0.372, 6.682], [1.703, 5.847, 11.272], [2.605, 8.134, 6.693], [6.599, 0.377, 8.307], [6.583, 7.89, 6.236], [8.806, 7.416, 19.193], [4.597, 2.147, 19.43], [5.777, 5.643, 23.322], [0.858, 0.395, 21.516], [3.393, 3.859, 19.232], [1.969, 9.142, 21.798], [-0.505, 5.835, 18.723], [8.635, 3.893, 21.318], [7.371, 4.287, 15.138], [8.462, 5.572, 14.145], [9.649, 6.08, 15.791], [0.642, 5.246, 16.951], [3.334, 2.145, 23.286], [0.971, 2.238, 17.495], [9.882, 0.391, 22.903], [3.388, 0.395, 21.322], [8.583, 2.144, 23.278], [1.972, 2.144, 21.807], [7.219, 5.642, 21.794], [8.582, 5.647, 23.274], [5.778, 9.138, 23.323], [4.943, 4.63, 18.335], [0.526, 2.143, 23.33], [4.633, 0.389, 22.907], [3.385, 3.892, 21.323], [-0.584, 9.005, 18.855], [2.083, 2.129, 19.531], [6.104, 3.89, 21.515], [5.841, 6.331, 18.186], [4.632, 7.39, 22.9], [7.413, 5.647, 19.636], [4.633, 3.891, 22.908], [7.22, 2.142, 21.8], [-0.337, 1.47, 18.767], [5.508, 6.897, 16.242], [0.855, 3.893, 21.517], [4.621, 4.976, 14.636], [4.993, 10.425, 18.271], [8.632, 7.391, 21.311], [6.105, 0.391, 21.513], [1.472, 7.199, 17.252], [2.275, 9.296, 19.613], [5.839, 3.226, 14.525], [9.88, 3.892, 22.906], [8.756, 10.621, 19.175], [1.969, 5.644, 21.8], [0.524, 5.645, 23.324], [8.636, 0.396, 21.315], [7.45, 9.082, 19.757], [3.383, 7.39, 21.316], [5.777, 2.139, 23.326], [6.11, 1.692, 18.105], [-0.524, 3.618, 17.38], [1.676, 5.757, 15.123], [3.351, 0.5, 19.178], [2.373, 5.657, 19.7], [1.057, 3.218, 15.559], [7.533, 7.443, 17.668], [7.482, 2.119, 19.582], [9.88, 7.392, 22.898], [4.446, 7.671, 18.469], [0.852, 7.393, 21.506], [3.335, 9.14, 23.273], [7.219, 9.141, 21.792], [0.542, 7.511, 15.073], [5.116, 10.056, 12.935], [6.103, 7.392, 21.505], [0.526, 9.139, 23.323], [2.566, 7.46, 18.893], [8.584, 9.143, 23.268], [3.333, 5.645, 23.278], [2.795, 1.103, 17.108], [8.837, 3.936, 19.144], [-0.086, 3.299, 12.132], [7.1, 9.651, 14.967], [9.608, 7.109, 11.806], [2.301, 0.233, 14.73], [10.212, 9.293, 15.201], [7.541, 0.26, 17.57], [8.795, 10.314, 14.894], [-0.268, 2.596, 14.601], [4.812, 10.559, 15.514], [6.19, 9.094, 17.017], [9.483, 1.316, 15.426], [1.859, 8.235, 13.612], [0.891, 10.347, 13.297], [3.787, 2.405, 14.801], [0.694, 2.06, 13.141], [2.107, 3.95, 17.716], [2.558, 4.167, 14.03], [9.517, 3.856, 13.562], [6.592, 1.451, 13.909]]}, "run_times": ["melt and quench of 2 cells with the learned potential PET-MAD, 64 runs (164 atoms): 1,967 to 5,320 s each on 4 vCPUs (AMD EPYC, Intel Xeon).", "r²SCAN relaxation, 128 runs (164 atoms): 101 to 835 s each on 16 vCPUs (AMD EPYC, Intel Xeon).", "HSE06 single point, 4 runs (164 atoms): 487 to 615 s each on 16 vCPUs (AMD EPYC)."]}